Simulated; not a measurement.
{"material": "Ir(111) on Al₂O₃(0001) (corundum structure)", "family": "metal films on oxides and halides", "design": {"metal": "Ir(111)", "substrate": "Al2O3(0001)"}, "interface": "Ir(111) on Al₂O₃(0001) (corundum structure)", "metal_structure": "fcc", "model": "A clean film on a clean face, at 0 K. It is strained to a common cell with at least six of its atoms to a layer, and never to a smaller one or a multiple of that, even where the two lattices match, so it usually meets the face at many different sites. The work of adhesion is the work to part them, or twice the metal's surface energy if that is less. The contact angle follows from it by the Young–Dupré equation.", "method": "r²SCAN+rVV10 with PAW at 450 eV, in the DFT code. The learned potential PET-MAD searched for the face's reconstruction and the film's placing, and DFT relaxed the lowest that it found, with the ceramic's lower half held and the film's outer layers rigid. There is no dipole correction. Each material's crystal and surface energy, and an insulator's band edges, were calculated once beforehand, and aren't among this design's timed runs.", "check_against_measurements": {"summary": "The work of adhesion was compared with published wetting, mostly read at second hand (Harding 1970, Ogino 1973, Li 1992, Gladkikh 2015, and others). Nearly all is of liquid drops, whose works were divided by 0.78, the median ratio of the liquids' measured tensions to the calculated surface energies. On 46 pairs, changes were 0.73 J/m² off, against 0.84 for predicting none, but changes of substrate alone were no better than predicting none, and Fe, Co and Ni on silica came out about 1 J/m² too low. So the least change is supported only for a change of metal. A single contact angle, fitted to all pairs, does better, at 0.60. Pairs that reacted in the laboratory were left out, though some are allowed here, such as Ti on MgO. The angle was not scored, and the height and the barrier are unchecked. Three pairs that were found later, on Y₂O₃ and BaTiO₃, were missed by 0.4 to 0.6 J/m², and leave those figures nearly as they are. Only 16 of the listed crystals were compared, so the rest are unchecked, as are films of Sb, Bi and compounds.", "properties": {"work of adhesion": {"bar": "missed, with an error in a change of 0.73 J/m² where at most 0.45 was allowed, and 73% of signs right where 80% were needed", "least_change_taken_as_resolved": "0.8 J/m²"}}, "failed": {"a work of adhesion's change between two substrates": "an error in a change of 0.68 J/m², against a bar of 0.45 and 0.60 for predicting no change"}}, "known_limit": "The work to part is the strained film's, while the metal's surface energy is the unstrained one. The contact angle, the cap on the work of adhesion and any interface energy therefore mix the two, and may be biased where the strain changes the film's area by over 5%, as it does in this cell. The size of that bias wasn't calculated.", "work_of_adhesion_J_per_m2": 1.11, "work_to_part_J_per_m2": 1.11, "work_to_part_before_sides_relax_J_per_m2": 1.45, "work_to_part_by_PET_MAD_J_per_m2": 0.75, "given_back_as_sides_relax_J_per_m2": {"film": 0.04, "ceramic": 0.29}, "contact_angle_degrees": 128, "metal_surface_energy_J_per_m2": 2.91, "ceramic_surface_energy_mean_of_both_faces_J_per_m2": 2.13, "first_layer_above_highest_ceramic_atom_angstrom": 2.35, "first_layer_to_nearest_ceramic_atom": {"Ir–Al": {"least_angstrom": 2.5, "mean_angstrom": 2.93, "film_atoms": 13, "film_atoms_near_the_least": 5, "near_means_within_angstrom": 0.35}, "Ir–O": {"least_angstrom": 2.58, "mean_angstrom": 2.98, "film_atoms": 13, "film_atoms_near_the_least": 3, "near_means_within_angstrom": 0.35}}, "in_the_top_angstrom_of_a_cell_of_the_bare_face": "1 Al and 3 O", "area_angstrom2": 78.2, "film_principal_strains": [-0.0278, -0.0278], "angle_as_laid_between_film_shortest_in_plane_bond_and_face_shortest_repeat_degrees": 13.9, "k_mesh": [3, 3, 1], "electron_barrier_with_HSE06_edges_eV": 6.07, "ceramic_HSE06_gap_on_its_mesh_eV": 8.16, "barrier_range_over_the_middle_atoms_eV": 0.23, "barrier_definition": "The bulk's HSE06 conduction edge, lined up on the electrostatic potential at the slab's middle atoms, less the slab's r²SCAN+rVV10 Fermi level. The range is the span of those atoms' line-ups. That span is between single sites of a thin, relaxed slab, and isn't the mean's error. In 173 test designs the innermost atoms alone moved the mean by at most about 0.25 eV.", "bulk_HSE06_and_r2SCAN_edges_seconds_on_16_CPUs": 27, "structure_relaxed_by_PET_MAD": {"cell_angstrom": [[9.504, 0.0, 0.0], [-4.752, 8.231, 0.0], [0.0, 0.0, 27.234]], "elements": ["Al", "Al", "Al", "Al", "O", "O", "O", "O", "O", "O", "O", "O", "O", "O", "O", "O", "Al", "Al", "Al", "Al", "Al", "Al", "Al", "Al", "O", "O", "O", "O", "O", "O", "O", "O", "O", "O", "O", "O", "Al", "Al", "Al", "Al", "Al", "Al", "Al", "Al", "O", "O", "O", "O", "O", "O", "O", "O", "O", "O", "O", "O", "Al", "Al", "Al", "Al", "Al", "Al", "Al", "Al", "O", "O", "O", "O", "O", "O", "O", "O", "O", "O", "O", "O", "Al", "Al", "Al", "Al", "Ir", "Ir", "Ir", "Ir", "Ir", "Ir", "Ir", "Ir", "Ir", "Ir", "Ir", "Ir", "Ir", "Ir", "Ir", "Ir", "Ir", "Ir", "Ir", "Ir", "Ir", "Ir", "Ir", "Ir", "Ir", "Ir", "Ir", "Ir", "Ir", "Ir", "Ir", "Ir", "Ir", "Ir", "Ir", "Ir", "Ir", "Ir", "Ir", "Ir", "Ir", "Ir", "Ir", "Ir", "Ir", "Ir", "Ir", "Ir", "Ir", "Ir", "Ir", "Ir"], "positions_angstrom": [[-0.002, 2.741, 5.5], [-2.378, 6.857, 5.5], [4.75, 2.741, 5.5], [2.374, 6.857, 5.5], [3.876, 1.307, 5.658], [1.5, 5.422, 5.658], [8.628, 1.307, 5.658], [6.252, 5.422, 5.658], [1.678, 2.702, 5.659], [-0.698, 6.817, 5.659], [6.43, 2.702, 5.659], [4.054, 6.817, 5.659], [1.569, 0.101, 5.658], [-0.807, 4.216, 5.658], [6.321, 0.101, 5.658], [3.945, 4.216, 5.658], [4.75, 8.229, 6.536], [7.127, 4.114, 6.536], [-0.002, 8.229, 6.536], [2.374, 4.114, 6.536], [2.375, 1.37, 6.803], [-0.002, 5.486, 6.803], [7.127, 1.37, 6.803], [4.751, 5.486, 6.803], [-1.479, 8.226, 7.804], [0.897, 4.111, 7.804], [3.273, 8.226, 7.804], [5.649, 4.111, 7.804], [-1.635, 2.836, 7.804], [-4.011, 6.952, 7.804], [3.118, 2.836, 7.804], [0.742, 6.952, 7.804], [0.735, 1.281, 7.804], [-1.641, 5.396, 7.804], [5.487, 1.281, 7.804], [3.111, 5.396, 7.804], [-0.0, 2.744, 8.661], [-2.376, 6.859, 8.661], [4.752, 2.744, 8.661], [2.376, 6.859, 8.661], [0.001, 0.005, 9.165], [-2.374, 4.121, 9.165], [4.745, -0.003, 9.152], [2.382, 4.115, 9.16], [1.466, 2.735, 9.971], [-0.902, 6.85, 9.968], [6.261, 2.733, 10.013], [3.847, 6.86, 9.979], [-0.75, 4.003, 10.037], [-3.102, 8.146, 9.969], [4.038, 4.022, 9.968], [1.643, 8.131, 9.97], [-0.764, 1.488, 10.025], [-3.113, 5.595, 9.973], [4.026, 1.48, 9.974], [1.637, 5.588, 9.973], [2.383, 1.379, 10.978], [0.015, 5.501, 10.99], [7.097, 1.32, 10.953], [4.761, 5.494, 10.971], [0.03, 2.754, 11.277], [-2.365, 6.88, 11.239], [4.759, 2.751, 11.252], [2.383, 6.849, 11.254], [0.866, 1.405, 12.107], [-1.484, 5.565, 12.122], [5.633, 1.436, 12.139], [3.256, 5.537, 12.119], [3.106, 0.06, 12.103], [0.756, 4.166, 12.121], [7.841, 0.049, 12.13], [5.488, 4.164, 12.096], [3.179, 2.67, 12.113], [0.804, 6.794, 12.109], [8.0, 2.701, 12.413], [5.558, 6.774, 12.114], [4.758, 8.22, 12.613], [7.106, 4.223, 12.659], [0.002, 8.242, 12.62], [2.404, 4.124, 12.635], [2.626, 8.272, 15.044], [5.178, 8.908, 15.096], [3.362, 10.77, 14.539], [1.521, 12.67, 15.116], [4.46, 6.342, 15.098], [7.757, 9.522, 15.089], [5.888, 11.403, 15.087], [4.067, 13.311, 15.082], [6.996, 7.004, 15.088], [0.809, 10.149, 15.055], [8.452, 12.055, 15.104], [11.385, 5.743, 15.103], [9.558, 7.6, 15.129], [2.988, 6.787, 17.308], [5.536, 7.42, 17.299], [3.707, 9.333, 17.273], [1.893, 11.203, 17.291], [0.05, 13.11, 17.343], [8.098, 8.046, 17.31], [6.268, 9.962, 17.33], [4.426, 11.841, 17.294], [7.364, 5.502, 17.297], [10.672, 8.685, 17.296], [8.834, 10.574, 17.313], [7.002, 12.481, 17.294], [9.933, 6.134, 17.344], [3.347, 5.303, 19.52], [5.906, 5.936, 19.52], [4.078, 7.836, 19.52], [2.25, 9.735, 19.52], [0.422, 11.635, 19.52], [8.464, 6.569, 19.52], [6.637, 8.469, 19.52], [4.809, 10.368, 19.52], [2.981, 12.268, 19.52], [11.023, 7.203, 19.52], [9.196, 9.102, 19.52], [7.368, 11.001, 19.52], [5.54, 12.901, 19.52], [2.616, 8.258, 21.734], [5.174, 8.891, 21.734], [3.347, 10.79, 21.734], [1.519, 12.69, 21.734], [4.443, 6.358, 21.734], [7.733, 9.524, 21.734], [5.906, 11.424, 21.734], [4.078, 13.323, 21.734], [7.002, 6.992, 21.734], [0.788, 10.157, 21.734], [8.464, 12.057, 21.734], [11.389, 5.725, 21.734], [9.561, 7.625, 21.734]]}, "structure_relaxed_by_DFT": {"cell_angstrom": [[9.504, 0.0, 0.0], [-4.752, 8.231, 0.0], [0.0, 0.0, 27.234]], "elements": ["Al", "Al", "Al", "Al", "O", "O", "O", "O", "O", "O", "O", "O", "O", "O", "O", "O", "Al", "Al", "Al", "Al", "Al", "Al", "Al", "Al", "O", "O", "O", "O", "O", "O", "O", "O", "O", "O", "O", "O", "Al", "Al", "Al", "Al", "Al", "Al", "Al", "Al", "O", "O", "O", "O", "O", "O", "O", "O", "O", "O", "O", "O", "Al", "Al", "Al", "Al", "Al", "Al", "Al", "Al", "O", "O", "O", "O", "O", "O", "O", "O", "O", "O", "O", "O", "Al", "Al", "Al", "Al", "Ir", "Ir", "Ir", "Ir", "Ir", "Ir", "Ir", "Ir", "Ir", "Ir", "Ir", "Ir", "Ir", "Ir", "Ir", "Ir", "Ir", "Ir", "Ir", "Ir", "Ir", "Ir", "Ir", "Ir", "Ir", "Ir", "Ir", "Ir", "Ir", "Ir", "Ir", "Ir", "Ir", "Ir", "Ir", "Ir", "Ir", "Ir", "Ir", "Ir", "Ir", "Ir", "Ir", "Ir", "Ir", "Ir", "Ir", "Ir", "Ir", "Ir", "Ir", "Ir"], "positions_angstrom": [[-0.002, 2.741, 5.5], [-2.378, 6.857, 5.5], [4.75, 2.741, 5.5], [2.374, 6.857, 5.5], [3.876, 1.307, 5.658], [1.5, 5.422, 5.658], [8.628, 1.307, 5.658], [6.252, 5.422, 5.658], [1.678, 2.702, 5.659], [-0.698, 6.817, 5.659], [6.43, 2.702, 5.659], [4.054, 6.817, 5.659], [1.569, 0.101, 5.658], [-0.807, 4.216, 5.658], [6.321, 0.101, 5.658], [3.945, 4.216, 5.658], [4.75, 8.229, 6.536], [7.127, 4.114, 6.536], [-0.002, 8.229, 6.536], [2.374, 4.114, 6.536], [2.375, 1.37, 6.803], [-0.002, 5.486, 6.803], [7.127, 1.37, 6.803], [4.751, 5.486, 6.803], [-1.479, 8.226, 7.804], [0.897, 4.111, 7.804], [3.273, 8.226, 7.804], [5.649, 4.111, 7.804], [-1.635, 2.836, 7.804], [-4.011, 6.952, 7.804], [3.118, 2.836, 7.804], [0.742, 6.952, 7.804], [0.735, 1.281, 7.804], [-1.641, 5.396, 7.804], [5.487, 1.281, 7.804], [3.111, 5.396, 7.804], [0.0, 2.744, 8.661], [-2.376, 6.859, 8.661], [4.752, 2.744, 8.661], [2.376, 6.859, 8.661], [-0.001, 0.006, 9.134], [-2.377, 4.114, 9.135], [4.753, -0.002, 9.132], [2.376, 4.113, 9.129], [1.464, 2.732, 9.966], [-0.904, 6.849, 9.968], [6.242, 2.733, 10.016], [3.842, 6.878, 9.996], [-0.747, 4.005, 10.007], [-3.107, 8.135, 9.965], [4.027, 4.02, 9.966], [1.641, 8.155, 10.011], [-0.763, 1.465, 10.021], [-3.113, 5.587, 9.973], [4.03, 1.469, 9.989], [1.637, 5.588, 9.964], [2.374, 1.369, 10.948], [0.009, 5.487, 10.953], [7.118, 1.373, 11.002], [4.754, 5.49, 10.948], [0.01, 2.74, 11.253], [-2.372, 6.86, 11.226], [4.743, 2.756, 11.241], [2.37, 6.851, 11.24], [0.859, 1.394, 12.082], [-1.484, 5.542, 12.117], [5.603, 1.468, 12.218], [3.246, 5.534, 12.094], [3.082, 0.047, 12.092], [0.735, 4.146, 12.107], [7.791, 0.028, 12.227], [5.482, 4.168, 12.08], [3.164, 2.655, 12.094], [0.79, 6.771, 12.076], [7.962, 2.648, 12.263], [5.548, 6.764, 12.099], [4.751, 8.212, 12.561], [7.129, 4.146, 12.572], [-0.014, 8.22, 12.556], [2.392, 4.118, 12.579], [2.608, 8.278, 14.845], [5.181, 8.936, 14.961], [3.344, 10.813, 14.836], [1.481, 12.726, 14.954], [4.439, 6.377, 14.949], [7.713, 9.554, 14.941], [5.887, 11.46, 14.943], [4.06, 13.377, 14.928], [6.99, 7.026, 14.938], [0.775, 10.184, 14.855], [8.458, 12.089, 14.962], [11.369, 5.763, 14.949], [9.546, 7.646, 14.993], [2.971, 6.819, 17.144], [5.525, 7.452, 17.144], [3.696, 9.352, 17.125], [1.868, 11.235, 17.109], [0.034, 13.146, 17.198], [8.084, 8.081, 17.156], [6.265, 9.991, 17.18], [4.415, 11.879, 17.128], [7.346, 5.544, 17.143], [10.659, 8.712, 17.129], [8.824, 10.602, 17.145], [6.987, 12.513, 17.135], [9.912, 6.168, 17.184], [3.332, 5.336, 19.365], [5.891, 5.969, 19.365], [4.063, 7.868, 19.365], [2.236, 9.768, 19.365], [0.408, 11.667, 19.365], [8.45, 6.602, 19.365], [6.622, 8.502, 19.365], [4.794, 10.401, 19.365], [2.967, 12.3, 19.365], [11.009, 7.235, 19.365], [9.181, 9.135, 19.365], [7.353, 11.034, 19.365], [5.526, 12.934, 19.365], [2.601, 8.291, 21.579], [5.16, 8.924, 21.579], [3.332, 10.823, 21.579], [1.505, 12.723, 21.579], [4.429, 6.391, 21.579], [7.719, 9.557, 21.579], [5.891, 11.456, 21.579], [4.063, 13.356, 21.579], [6.988, 7.024, 21.579], [0.774, 10.19, 21.579], [8.45, 12.09, 21.579], [11.374, 5.758, 21.579], [9.547, 7.658, 21.579]]}, "notes_on_the_results": {"warnings": ["The ceramic's top, from which the height is taken, is at its highest Al, and 0.30 Å above the bare face's. Of the atoms in its outer 1 Å, 4 of 4 Al have risen by 0.28 to 0.30 Å and 1 of 12 O has risen by 0.13 Å. The rest have kept their heights within 0.1 Å."]}, "run_times": ["search of a film's placings with PET-MAD (132 atoms): 114 s on 16 vCPUs (AMD EPYC).", "r²SCAN+rVV10 relaxation of a slab, 5 runs (52 to 132 atoms): 24 to 480 s each on 16 vCPUs (AMD EPYC).", "r²SCAN+rVV10 levels of a slab (132 atoms): 79 s on 16 vCPUs (AMD EPYC)."]}